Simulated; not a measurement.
{"formula": "Sr2IrCuGa4", "space_group": "Amm2", "property": "plasma frequency and Fermi velocity", "method": {"name": "r²SCAN", "program": "The DFT code and BoltzTraP2 26.3.1", "known_error": "In our tests on 28 metals, its plasma frequencies missed the measured ones by 13% in the median and were mostly too high, most of all in the magnets Fe and FeSn, at 1.7 and 2.6 times the measured."}, "notes": ["BoltzTraP2 interpolated the bands from 1446 irreducible k-points. The sums over the Fermi surface are at 300 K, without spin–orbit coupling. The plasma frequency is Drude's, unscreened. All electrons are taken to have one mean free path λ, which isn't calculated. Correlations that make electrons heavier are left out."], "values": {"plasma_frequency_eV": 3.84, "rms_fermi_velocity_1e5_m_per_s": 5.02, "resistivity_times_mean_free_path_1e-16_ohm_m2": 18.1, "lowest_plasma_frequency_eV": 3.25, "highest_plasma_frequency_eV": 4.75, "resistivity_times_mean_free_path_along_best_axis_1e-16_ohm_m2": 12.7, "resistivity_times_mean_free_path_along_worst_axis_1e-16_ohm_m2": 23.8}, "structure": {"cell": {"a": 7.193, "b": 4.124, "c": 11.355}, "sites": [["Sr", "2a", 0, 0, 0], ["Sr", "2b", 0.5, 0, 0.1043], ["Ir", "2a", 0, 0, 0.2721], ["Cu", "2b", 0.5, 0, 0.8308], ["Ga", "4c", 0.1947, 0, 0.7266], ["Ga", "4c", 0.313, 0, 0.3825]], "relaxed_in": "r²SCAN", "starting_structure": "a calculated one from the Open Quantum Materials Database"}, "ground_state": {"method": "r²SCAN", "program": "dft", "energy_above_hull_meV_per_atom": 42, "magnetic_order": "none"}, "notes_on_the_results": {"notes": ["The plasma frequency is 4.75 eV along b, 3.35 along a and 3.25 along c, with a root mean square of 3.84. On their own k-mesh, these sums have 0.47 states per eV and atom at the Fermi level.", "The resistivity times λ is 12.7 × 10⁻¹⁶ Ω m² along b, 22.2 along c and 23.8 along a, with a harmonic mean of 18.1."]}, "run_times": {"this_property": ["r²SCAN single point with band energies (8 atoms, 300 k-points, bands at 99 k-points): 29 s on 4 vCPUs (AMD EPYC).", "r²SCAN single point with band energies, 6 runs (8 atoms, 300 k-points): from 15 s (bands at 228 k-points) to 47 s (bands at 1,446 k-points) on 16 vCPUs (AMD EPYC), summing to 2.6 min.", "BoltzTraP2, band interpolation and Boltzmann transport, 4 runs (8 atoms, 6 bands): from 7 s (99 irreducible k-points) to 17 s (1,446 irreducible k-points) on 4 vCPUs (AMD EPYC), summing to 40 s.", "Together these used 46 vCPU-minutes."]}}